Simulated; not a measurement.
{"property": "adsorption energy", "adsorbate": "B2H6", "adsorbate_name": "diborane", "adsorbate_formula": "H6B2", "surface": "bare MgO(100)", "series": ["Adsorption of B2H6 on bare oxides, changing the oxide"], "definition": "The energy of the slab with one adsorbate, less those of the relaxed clean slab and the free adsorbate, so that a negative one means binding. It has no zero-point, thermal or spin–orbit term.", "method": "Plane-wave PAW DFT in our DFT code, with a dipole correction and Gaussian smearing of 0.01 eV, extrapolated to none. r²SCAN+rVV10 relaxed the slabs at a cutoff of 570 eV with the Γ point. rev-vdW-DF2, RPBE-D3, HSE06-D3 and ωB97M-V are self-consistent single points on those structures, at 510 eV (570 for ωB97M-V). D3 is the dftd3 library's, with zero damping for RPBE and Becke–Johnson damping for HSE06. VASP 6.6.1 repeated the main single points at 600 eV, from two starts of the spins and with a free moment. The free adsorbate is in a box, at Γ. Our DFT code's cutoffs are the middle of a smooth edge, and its single points have its search for lower electronic states. The slab's runs have no spin, and that with the adsorbate was tested for a magnetic state.", "slab": "The slab was cut from the bulk crystal, with 3 planes, of which the lowest is held. Its back is bare and relaxed. Its cell has 48 Mg and 48 O, and one adsorbate on one side, which is 0.71 per nm².", "search": "The learned potential PET-MAD with D3 proposed poses from 80 starts and 48 further moves, and a second search proposed other sites for a product. DFT took a few steps in 12 trials, and went on to relax 6. The search was for the whole molecule, and didn't look for its reactions, whose products may lie much lower. Starts were put in contact, so a barrier may lie between the gas and a structure here.", "known_errors": "Against 25 measured energies of small molecules on bare MgO, TiO₂ and ZnO, r²SCAN+rVV10 passed our check. It missed them by 0.12 eV on average (20% of their mean), always binding too strongly, and changes between like cases by 0.08 eV (23%). The other methods' errors in the energies were 9% in rev-vdW-DF2, 17% in RPBE-D3, 24% in HSE06-D3 and 19% in ωB97M-V. None of those adsorbates had B, so this case counts as unchecked. In 76 adsorptions of molecules on silicon and, less often, its oxide and nitride, mostly weak ones, the mean differences from our values corrected to CCSD(T) were 8% (0.05 eV) for r²SCAN+rVV10, 10% for rev-vdW-DF2, 12% for ωB97M-V, 15% for RPBE-D3 and 17% for HSE06-D3. In 70 random cases, two searches that were at least as thorough as this one differed by over 0.05 eV in five (by up to 1.2 eV, or about 50%), and in a sixth only one of them found a minimum with the molecule whole. So a lower structure is missed in a few per cent or more. In 25 cases, 1.3 to 2 times the area moved the energy by 0.02 eV on average (1%), and 0.19 at most. In 27 cases on nine crystalline faces, a slab half as thick again moved it by 0.01 eV on average (1%) and 0.08 at most, but on rutile TiO₂(110) the thickness moved it by up to 0.3 eV (12%).", "adsorption_energy_eV": {"r²SCAN+rVV10": -0.33, "rev-vdW-DF2": -0.27, "RPBE-D3": -0.46, "HSE06-D3": -0.45, "ωB97M-V": -0.33, "r²SCAN+rVV10 in VASP": -0.34}, "agreement": "The 5 functionals agree on the sign. They span 0.19 eV, or 58% of r²SCAN+rVV10's value.", "lower_product_from_another_start": {"about": "So in r²SCAN+rVV10 the whole adsorbate is at best metastable. The barrier to this wasn't calculated and may be high, and other products may lie lower.", "binding": "1 of its B is bonded to 2 Mg and 1 O of the surface. It has rearranged. Within the adsorbate 1 B–H bond opened.", "energy_from_the_same_zero_eV": {"r²SCAN+rVV10": -1.25, "rev-vdW-DF2": -1.05, "RPBE-D3": -1.2, "HSE06-D3": -1.43, "ωB97M-V": -1.22}}, "in_r²SCAN+rVV10": {"geometry": {"about": "A bond here is a distance within 0.4 Å of the sum of two covalent radii, or 0.3 Å with H.", "binding": "No atom of it is within bonding distance of the surface, and it has no ordinary hydrogen bond.", "pair_that_comes_nearest_to_a_bond_ang": {"adsorbate H to surface Mg": 2.52}, "height_of_its_lowest_B_over_the_outermost_Mg_and_O_ang": 3.08, "its_most_changed_bonds_free_and_adsorbed_ang": {"B–H": [[1.188, 1.195], [1.188, 1.195], [1.313, 1.318], [1.313, 1.318]]}, "largest_move_in_the_slab_but_for_H_ang": {"Mg": 0.02}, "shortest_distance_to_its_periodic_images_ang": 8.95}, "parts_of_the_energy_eV": {"straining_the_slab": 0.01, "straining_the_adsorbate": 0.01, "joining_the_two_in_those_shapes": -0.35}, "rVV10's_term_within_the_whole_eV": -0.17, "bader_charges_e": {"net_on_the_adsorbate's_atoms": -0.05}, "dipole_of_the_free_adsorbate_debye": 0.0, "shift_of_the_vacuum_level_on_adsorption_eV": -0.04, "structure": {"about": "In Å, from the slab's nearest atom, with z along the outward normal.", "cell_ang": [[11.866, 0.0, 0.0], [0.0, 11.866, 0.0], [0.0, 0.0, 25.0]], "adsorbate": ["B 0.85 0.86 3.06", "H 1.72 1.44 2.48", "H 0.32 -0.01 2.22", "H -0.01 1.45 3.63", "B 0.85 -0.87 3.05", "H -0.01 -1.47 3.62", "H 1.40 -0.01 3.88", "H 1.72 -1.46 2.47"], "nearest_atoms_of_the_slab": ["O 0.00 0.00 0.00", "Mg 1.50 -1.49 -0.04", "Mg 1.50 1.49 -0.04", "O 2.98 0.00 -0.02", "O 2.98 -2.97 -0.02", "O 2.98 2.97 -0.02", "Mg -1.48 -1.49 -0.06", "Mg -1.48 1.49 -0.06", "O 0.01 -2.97 -0.01", "O 0.01 2.96 -0.01", "Mg 4.46 -1.48 -0.05", "Mg 4.46 1.48 -0.05"]}}, "orbital_levels_from_the_vacuum_eV": {"about": "A thin slab's edges differ from a thick crystal's, and may be those of either face. An empty level within 1.2 eV of the vacuum is left out.", "r²SCAN+rVV10": {"clean_slab_over_the_whole_zone": {"highest_filled": -5.45, "lowest_empty": -1.36}, "free_adsorbate": {"highest_filled": -8.14, "lowest_empty": -1.6}, "with_the_adsorbate_on_the_mesh": {"highest_filled": -5.41, "lowest_empty": -1.79, "shares_of_those_on_the_adsorbate": [0.0, 0.92]}}, "HSE06": {"clean_slab_over_the_whole_zone": {"highest_filled": -6.1, "lowest_empty": -1.22}, "free_adsorbate": {"highest_filled": -8.85, "lowest_empty": -1.37}, "with_the_adsorbate_on_the_mesh": {"highest_filled": -6.07, "lowest_empty": -1.44, "shares_of_those_on_the_adsorbate": [0.0, 0.92]}}}, "runs_below": "They are those on the slab with its adsorbate, and any that ran out of memory. The references' had like inputs, and are left out with their warnings. The first steps were stopped after six on purpose, which our DFT code can call a failure.", "run_times": ["search for poses with the learned potential PET-MAD-S 1.6.0 and D3 (104 atoms): 678 s on 16 vCPUs (Intel Xeon).", "r²SCAN+rVV10 first steps from several poses in our DFT code, 4 runs (104 atoms): 120 to 269 s each on 8 vCPUs (AMD EPYC, Intel Xeon).", "r²SCAN+rVV10 relaxation in our DFT code, 5 runs (104 atoms): 35 to 249 s each on 8 vCPUs (AMD EPYC, Intel Xeon).", "relaxations with a learned potential, and not DFT (104 atoms): 26 s on one shared H100.", "r²SCAN+rVV10 single point in our DFT code, 3 runs (104 atoms): 101 to 357 s each on 8 vCPUs (AMD EPYC, Intel Xeon).", "rev-vdW-DF2 and RPBE single points in our DFT code, 2 runs (104 atoms): 34 to 40 s each on 8 vCPUs (AMD EPYC).", "HSE06 single point in our DFT code, 2 runs (104 atoms): 301 to 382 s each on 8 vCPUs (AMD EPYC).", "ωB97M-V single point in our DFT code, 2 runs (104 atoms): 1,058 to 2,234 s each on 8 vCPUs (AMD EPYC, Intel Xeon)."]}